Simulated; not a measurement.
{"formula": "RbCuZrSe3", "space_group": "Cmcm", "property": "relaxed structure and ground state", "method": {"name": "PBE", "program": "dft", "in_general": "The crystal is relaxed with density functional theory in a plane-wave PAW code, using PBE, a GGA functional, with spin. DFT starts from a learned potential's guess (PET-MAD or PET-OMat) where that lies near the starting structure, and from the starting structure too where the guess goes far. A few collinear magnetic orders are tried wherever a moment survives, and the relaxation keeps the starting symmetry unless such an order lowers it. All this is at 0 K, for perfectly ordered crystals, without zero-point energy, spin–orbit coupling, a Hubbard U or long-range dispersion forces."}, "structure": {"cell": {"a": 3.926, "b": 15.601, "c": 10.249}, "sites": [["Rb", "4c", 0, 0.2522, 0.25], ["Cu", "4c", 0, 0.5309, 0.25], ["Zr", "4a", 0, 0, 0], ["Se", "4c", 0, 0.9361, 0.25], ["Se", "8f", 0, 0.3834, 0.5529]], "relaxed_in": "PBE", "starting_structure": "a calculated one from the Alexandria database", "before_relaxation": {"space_group": "Cmcm", "cell": {"a": 3.933, "b": 15.591, "c": 10.269}, "sites": [["Rb", "4c", 0, 0.2526, 0.25], ["Cu", "4c", 0, 0.5312, 0.25], ["Zr", "4a", 0, 0, 0], ["Se", "4c", 0, 0.9361, 0.25], ["Se", "8f", 0, 0.3829, 0.5531]]}}, "values": {"volume_Å3_per_atom": 26.15, "density_g_per_cm3": 5.05, "formation_energy_eV_per_atom": -1.136, "band_gap_eV": 0.27, "least_direct_gap_eV": 0.27, "magnetic_order": "none"}, "notes_on_the_results": {"notes": ["Relaxed RbCuZrSe₃: space group Cmcm, 12 atoms in the primitive cell, 26.15 Å³ per atom, 5.05 g/cm³", "Neighbours: Rb has 8 Se (2 at 3.48, 4 at 3.52 and 2 at 3.72 Å). Cu has 4 Se (2 at 2.42 and 2 at 2.46 Å) and 4 Zr at 3.26 Å [CuSe₄ tetrahedron, angles 106 to 113°]. Zr has 6 Se (4 at 2.73 and 2 at 2.75 Å) and 4 Cu at 3.26 Å [ZrSe₆ octahedron, angles 87 to 93°]. Se1 has 2 Cu at 2.46 Å (106° apart), 2 Zr at 2.75 Å and 2 Rb at 3.48 Å. Se2 has 1 Cu at 2.42 Å, 2 Zr at 2.73 Å and 3 Rb (2 at 3.52 and 1 at 3.72 Å). The shortest Rb–Rb distance is 3.93 Å, Cu–Cu 3.93 Å, Zr–Zr 3.93 Å and Rb–Cu 3.97 Å.", "Formation energy: −1.136 eV per atom, from bcc Rb (space group Im-3m), fcc Cu (space group Fm-3m), hcp Zr (space group P6_3/mmc) and trigonal Se (space group P3_121).", "Magnetism: no moments survive from a start with parallel spins.", "Band gap (PBE): 0.27 eV, direct, at Γ."]}, "run_times": {"this_calculation": ["The learned potential PET-MAD, first guess at the structure, which DFT may not use (12 atoms): 10 s on 4 vCPUs (Intel Xeon).", "PBE single point, 5 runs (12 atoms): from 8 s (40 k-points, light settings) to 16 s (160 k-points) on 4 vCPUs, summing to 62 s.", "PBE relaxation (12 atoms, 81 k-points, 6 steps): 15 s on 4 vCPUs (AMD EPYC).", "PBE single point with band energies (12 atoms, 80 k-points, bands at 99 k-points): 9 s on 16 vCPUs (AMD EPYC).", "PBE single point with band energies (12 atoms, 80 k-points, bands at 8 k-points): 15 s on 4 vCPUs (Intel Xeon).", "Together these used 9.2 vCPU-minutes."]}}